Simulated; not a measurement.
{"formula": "C20H36N6NiS2", "space_group": "P-1", "property": "spin–orbit splittings at the band edges", "method": {"name": "r²SCAN with spin–orbit coupling", "program": "dft", "known_error": "In our tests on 11 semiconductors with no atom heavier than tellurium, r²SCAN's split-off energies were typically 5% under the measured ones (in Carrier and Wei, arXiv:cond-mat/0403409), while its gaps are usually too narrow, and its spin splittings have had only one test against measurement (Sakano et al., arXiv:1205.3005)."}, "notes": ["The bands, and so the gap, were made self-consistent with spin–orbit coupling, with no atom moved.", "The crystal has an inversion, which with time reversal keeps every level twofold, so no band's spins are split.", "Coordinates of k are in the reciprocal axes of the conventional cell.", "The remaining notes are on the crystal's structure and ground state.", "In a crystal of molecules, the gap in r²SCAN+rVV10 was typically 35 to 45% narrower than by G₀W₀ in our tests."], "values": {"r²SCAN_gap_without_the_coupling_eV": 2.46, "r²SCAN_gap_with_the_coupling_eV": 2.45, "valence_top_at": "near k = (−0.25, 0.17, 0.25)", "conduction_bottom_at": "zone-boundary point k = (0, 0, 0.5)", "valence_spin_splitting_meV": 0, "valence_spin_splitting_coefficient_α_eV_Å": 0, "conduction_spin_splitting_meV": 0, "conduction_spin_splitting_coefficient_α_eV_Å": 0}, "structure": {"cell": {"a": 7.205, "b": 7.875, "c": 10.198, "alpha": 70.18, "beta": 86.53, "gamma": 89.63}, "sites": [["N", "2i", 0.0057, 0.979, 0.1939], ["N", "2i", 0.2235, 0.8705, 0.0011], ["N", "2i", 0.2599, 0.251, 0.2202], ["H", "2i", 0.0187, 0.3573, 0.8178], ["H", "2i", 0.0585, 0.1981, 0.5141], ["H", "2i", 0.0303, 0.6501, 0.8922], ["H", "2i", 0.0712, 0.5249, 0.3452], ["H", "2i", 0.0911, 0.0849, 0.1938], ["H", "2i", 0.1475, 0.3725, 0.6597], ["H", "2i", 0.1447, 0.9438, 0.44], ["H", "2i", 0.1652, 0.7069, 0.5035], ["H", "2i", 0.1782, 0.9532, 0.6603], ["H", "2i", 0.2244, 0.6205, 0.7875], ["H", "2i", 0.232, 0.5443, 0.9721], ["H", "2i", 0.2671, 0.1097, 0.7304], ["H", "2i", 0.3626, 0.9369, 0.2484], ["H", "2i", 0.3615, 0.7003, 0.3154], ["H", "2i", 0.4135, 0.8333, 0.8459], ["H", "2i", 0.3961, 0.2863, 0.8359], ["H", "2i", 0.4167, 0.2425, 0.0177], ["H", "2i", 0.4741, 0.5672, 0.1089], ["Ni", "1a", 0, 0, 0], ["C", "2i", 0.0083, 0.3573, 0.7115], ["C", "2i", 0.0833, 0.8177, 0.4394], ["C", "2i", 0.0903, 0.8123, 0.2907], ["C", "2i", 0.1819, 0.6507, 0.8818], ["C", "2i", 0.1829, 0.9871, 0.7553], ["C", "2i", 0.2638, 0.834, 0.8688], ["C", "2i", 0.2945, 0.8157, 0.2419], ["C", "2i", 0.3357, 0.8068, 0.0997], ["C", "2i", 0.3357, 0.2819, 0.3095], ["C", "2i", 0.4896, 0.29, 0.9149], ["S", "2i", 0.4409, 0.3277, 0.4303]], "relaxed_in": "r²SCAN+rVV10", "starting_structure": "a measured one from the Crystallography Open Database"}, "ground_state": {"method": "r²SCAN+rVV10", "program": "dft", "energy_above_hull_meV_per_atom": 119, "magnetic_order": "none"}, "notes_on_the_results": {"notes": ["Without the coupling, neither edge is a threefold level that lies clear of the other bands, so no split-off energy is given."]}, "run_times": {"this_property": ["r²SCAN single point, 2 runs (65 atoms): 9 s (24 k-points) and 17 s (72 k-points) on 16 vCPUs (AMD EPYC).", "r²SCAN single point with band energies, 2 runs (65 atoms, 24 k-points): 20 s (bands at 59 k-points) and 25 s (bands at 80 k-points) on 16 vCPUs (AMD EPYC).", "r²SCAN+SOC single point with band energies (65 atoms, 24 k-points, with a search for the band edges over many further k-points): 32 s on 16 vCPUs (AMD EPYC).", "Together these used 27 vCPU-minutes."]}}